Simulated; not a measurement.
{"formula": "Fe(BF4)F", "space_group": "C2/c", "property": "infrared spectrum", "method": {"name": "r²SCAN+U (U = 2.5 eV on Fe), from the harmonic vibrations at Γ and the Born charges, with those charges from Berry phases, and with the electronic permittivity in HSE06", "program": "dft", "known_error": "In our tests of r²SCAN on 200 measured infrared and Raman lines of 41 crystals, half of the frequencies were within 1.6% and nine in ten within 7%, soft ones worst, but no intensity was compared with a measurement; none of those tests was on a magnet."}, "notes": ["In our tests HSE06's electronic permittivity was 5% below the measured one in MnO, and 7 to 25% below PBEsol+U's in four oxides.", "By symmetry, the optical modes are 8Ag + 10Bg, seen in Raman spectra alone; and 10Au + 11Bu, seen in infrared spectra alone.", "Only a few kinds of bond are examined in naming a mode's motion, so it may also stretch others.", "The lines are at their harmonic, transverse frequencies, and a negative one is imaginary. Stability away from Γ wasn't calculated. Intensities are areas, averaged over directions and for a mole of the formula as it's written. A relative one has the largest as 100, and is null where symmetry forbids the line. Brackets give the direction of the field that is absorbed. Only the main shares of the kinetic energy are given.", "The remaining notes are on the crystal's structure and ground state.", "In our tests on five chlorides and bromides, the gap in r²SCAN with a U was up to 1.5 eV too narrow. We have tested no fluoride, whose gap may be several eV too narrow.", "r²SCAN+U can choose the wrong magnetic order, or give one to a crystal that really has none."], "caution": "Some of these results are doubtful; see the notes after them.", "structure": {"cell": {"a": 6.954, "b": 8.123, "c": 7.227, "beta": 116.09}, "sites": [["Fe", "4a", 0, 0, 0], ["B", "4e", 0, 0.3404, 0.25], ["F", "4e", 0, 0.9189, 0.25], ["F", "8f", 0.0868, 0.2407, 0.147], ["F", "8f", 0.1614, 0.4396, 0.3931]], "relaxed_in": "r²SCAN+U (U = 2.5 eV on Fe)", "starting_structure": "a calculated one from the Alexandria database"}, "values": {"infrared_active_lines": 21, "strongest_line_cm-1": 1043, "its_intensity_km_per_mol": 745, "total_intensity_km_per_mol": 2753, "highest_polar_longitudinal_frequency_cm-1": 1152, "lines": [{"frequency_cm-1": -11, "symmetry": "Bg", "relative_intensity": null, "raman_active": true, "kinetic_energy": "F 97%", "motion": "turns BF₄ groups"}, {"frequency_cm-1": 62, "symmetry": "Bu (⊥ b)", "relative_intensity": 0, "raman_active": false, "kinetic_energy": "F 89%", "motion": "turns BF₄ groups"}, {"frequency_cm-1": 64, "symmetry": "Bg", "relative_intensity": null, "raman_active": true, "kinetic_energy": "F 93%", "motion": "shifts BF₄ groups"}, {"frequency_cm-1": 69, "symmetry": "Au (∥ b)", "relative_intensity": 0, "raman_active": false, "kinetic_energy": "F 76%, Fe 24%", "motion": "turns BF₄ groups"}, {"frequency_cm-1": 97, "symmetry": "Ag", "relative_intensity": null, "raman_active": true, "kinetic_energy": "F 95%"}, {"frequency_cm-1": 102, "symmetry": "Bu (⊥ b)", "relative_intensity": 1, "raman_active": false, "kinetic_energy": "Fe 48%, F 48%"}, {"frequency_cm-1": 120, "symmetry": "Bu (⊥ b)", "relative_intensity": 2, "raman_active": false, "kinetic_energy": "F 59%, Fe 40%"}, {"frequency_cm-1": 153, "symmetry": "Bg", "relative_intensity": null, "raman_active": true, "kinetic_energy": "F 91%", "motion": "shifts BF₄ groups"}, {"frequency_cm-1": 157, "symmetry": "Bg", "relative_intensity": null, "raman_active": true, "kinetic_energy": "F 97%"}, {"frequency_cm-1": 164, "symmetry": "Ag", "relative_intensity": null, "raman_active": true, "kinetic_energy": "F 94%"}, {"frequency_cm-1": 169, "symmetry": "Bg", "relative_intensity": null, "raman_active": true, "kinetic_energy": "F 98%", "motion": "turns BF₄ groups"}, {"frequency_cm-1": 169, "symmetry": "Au (∥ b)", "relative_intensity": 0, "raman_active": false, "kinetic_energy": "F 69%, Fe 29%"}, {"frequency_cm-1": 169, "symmetry": "Bu (⊥ b)", "relative_intensity": 6, "raman_active": false, "kinetic_energy": "F 89%"}, {"frequency_cm-1": 181, "symmetry": "Au (∥ b)", "relative_intensity": 8, "raman_active": false, "kinetic_energy": "Fe 73%, F 27%"}, {"frequency_cm-1": 203, "symmetry": "Bu (⊥ b)", "relative_intensity": 5, "raman_active": false, "kinetic_energy": "F 50%, Fe 47%", "motion": "stretches Fe–F"}, {"frequency_cm-1": 222, "symmetry": "Bu (⊥ b)", "relative_intensity": 13, "raman_active": false, "kinetic_energy": "F 50%, Fe 49%", "motion": "stretches Fe–F"}, {"frequency_cm-1": 226, "symmetry": "Au (∥ b)", "relative_intensity": 8, "raman_active": false, "kinetic_energy": "Fe 64%, F 34%", "motion": "stretches Fe–F"}, {"frequency_cm-1": 243, "symmetry": "Ag", "relative_intensity": null, "raman_active": true, "kinetic_energy": "F 100%"}, {"frequency_cm-1": 340, "symmetry": "Ag", "relative_intensity": null, "raman_active": true, "kinetic_energy": "F 100%", "motion": "bends BF₄ groups"}, {"frequency_cm-1": 343, "symmetry": "Au (∥ b)", "relative_intensity": 0, "raman_active": false, "kinetic_energy": "F 100%", "motion": "bends BF₄ groups"}, {"frequency_cm-1": 377, "symmetry": "Ag", "relative_intensity": null, "raman_active": true, "kinetic_energy": "F 100%", "motion": "bends BF₄ groups"}, {"frequency_cm-1": 380, "symmetry": "Au (∥ b)", "relative_intensity": 5, "raman_active": false, "kinetic_energy": "F 85%, Fe 15%", "motion": "bends BF₄ groups"}, {"frequency_cm-1": 415, "symmetry": "Au (∥ b)", "relative_intensity": 0, "raman_active": false, "kinetic_energy": "Fe 60%, F 40%", "motion": "stretches Fe–F"}, {"frequency_cm-1": 500, "symmetry": "Bg", "relative_intensity": null, "raman_active": true, "kinetic_energy": "F 98%", "motion": "stretches Fe–F"}, {"frequency_cm-1": 517, "symmetry": "Bu (⊥ b)", "relative_intensity": 0, "raman_active": false, "kinetic_energy": "F 90%", "motion": "bends BF₄ groups"}, {"frequency_cm-1": 523, "symmetry": "Au (∥ b)", "relative_intensity": 0, "raman_active": false, "kinetic_energy": "F 91%", "motion": "bends BF₄ groups"}, {"frequency_cm-1": 524, "symmetry": "Bg", "relative_intensity": null, "raman_active": true, "kinetic_energy": "F 92%", "motion": "bends BF₄ groups"}, {"frequency_cm-1": 525, "symmetry": "Ag", "relative_intensity": null, "raman_active": true, "kinetic_energy": "F 92%", "motion": "bends BF₄ groups"}, {"frequency_cm-1": 534, "symmetry": "Bu (⊥ b)", "relative_intensity": 2, "raman_active": false, "kinetic_energy": "F 92%", "motion": "bends BF₄ groups"}, {"frequency_cm-1": 557, "symmetry": "Bu (⊥ b)", "relative_intensity": 38, "raman_active": false, "kinetic_energy": "F 77%, Fe 23%", "motion": "stretches Fe–F"}, {"frequency_cm-1": 559, "symmetry": "Bg", "relative_intensity": null, "raman_active": true, "kinetic_energy": "F 93%", "motion": "bends BF₄ groups"}, {"frequency_cm-1": 784, "symmetry": "Au (∥ b)", "relative_intensity": 0, "raman_active": false, "kinetic_energy": "F 100%", "motion": "stretches B–F symmetrically"}, {"frequency_cm-1": 787, "symmetry": "Ag", "relative_intensity": null, "raman_active": true, "kinetic_energy": "F 100%", "motion": "stretches B–F symmetrically"}, {"frequency_cm-1": 1028, "symmetry": "Bg", "relative_intensity": null, "raman_active": true, "kinetic_energy": "B 80%, F 20%", "motion": "stretches B–F antisymmetrically"}, {"frequency_cm-1": 1029, "symmetry": "Bu (⊥ b)", "relative_intensity": 83, "raman_active": false, "kinetic_energy": "B 79%, F 20%", "motion": "stretches B–F antisymmetrically"}, {"frequency_cm-1": 1029, "symmetry": "Ag", "relative_intensity": null, "raman_active": true, "kinetic_energy": "B 81%, F 19%", "motion": "stretches B–F antisymmetrically"}, {"frequency_cm-1": 1043, "symmetry": "Bu (⊥ b)", "relative_intensity": 100, "raman_active": false, "kinetic_energy": "B 80%, F 19%", "motion": "stretches B–F antisymmetrically"}, {"frequency_cm-1": 1044, "symmetry": "Au (∥ b)", "relative_intensity": 98, "raman_active": false, "kinetic_energy": "B 81%, F 19%", "motion": "stretches B–F antisymmetrically"}, {"frequency_cm-1": 1098, "symmetry": "Bg", "relative_intensity": null, "raman_active": true, "kinetic_energy": "B 79%, F 21%", "motion": "stretches B–F antisymmetrically"}]}, "ground_state": {"method": "r²SCAN+U", "program": "dft", "energy_above_hull_meV_per_atom": 5, "magnetic_order": "antiferromagnetic"}, "notes_on_the_results": {"notes": ["The second strongest line, at 1044 cm⁻¹, is 98% as strong as the strongest, so a small error could make them change places.", "The Born charges, as means over directions and each element's atoms, are 2.26 for Fe, 2.43 for B and −0.94 for F. A line's dipole needn't follow from the mean Born charges, since their principal values run from 1.89 to 2.72 for Fe and from −1.83 to −0.51 for F.", "The lowest vibration at Γ, at 11i cm⁻¹, is too near zero to tell whether the crystal would distort.", "The remaining notes are on the crystal's structure and ground state.", "The crystal lies 5 meV per atom above another structure of this formula, one from our own calculations in space group P4/n."]}, "run_times": {"this_property": ["r²SCAN+U finite-difference Γ-point phonons with their ground state (14 atoms, 63 k-points, spin-polarised): 4.2 min on 16 vCPUs (AMD EPYC).", "r²SCAN+U single point with Berry-phase polarisation, 24 runs (14 atoms, 100 k-points, spin-polarised): 8 to 30 s each on 16 vCPUs, summing to 6.3 min.", "HSE06 single point (14 atoms, 16 k-points, spin-polarised): 79 s on 16 vCPUs (AMD EPYC).", "HSE06 DFPT permittivity and Born charges with their ground state (14 atoms, 16 k-points, further k-points of its own for the field's response, spin-polarised): 1.8 min on 16 vCPUs (AMD EPYC).", "Together these used 3.6 vCPU-hours."]}}